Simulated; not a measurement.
{"formula": "K4BeP2", "space_group": "R-3m", "property": "lattice thermal conductivity", "of": {"temperature_K": 300}, "method": {"name": "the phonons' Boltzmann equation with three-phonon, four-phonon and isotope scattering, and wave-like tunnelling between branches, on forces from r²SCAN+rVV10", "program": "The DFT code, phono3py 4.13 and FourPhonon 1.3, with our own scripts for the force constants", "known_error": "In our test of r²SCAN near 300 K on 44 crystals that are bonded in three dimensions, it lay typically 13% above single crystals' measured values and 50% above polycrystals', and one in ten was off by a factor of 2."}, "notes": ["The conductivity is a mean over directions, for the perfect lattice as it is at 0 K, whether or not that survives to this temperature.", "The force constants were fitted to the forces in 114 randomly displaced supercells, with Born charges found by perturbation theory with r²SCAN.", "The strongest bonds set the cubic forces' share, which says little of a loosely held atom.", "The carriers' medians are weighted by the heat that each mode carries, and that of the free path needn't be the product of the other two. These medians follow whichever modes still carry the heat, so more scattering can raise them.", "Branches are counted from the lowest at each wavevector.", "The phonons' mesh has 1,521 wavevectors, and a listed mode's share of the heat is that of all its equivalent wavevectors together. The modes nearest Γ also stand for the longer waves that the mesh misses, so their shares, and those of the lowest frequencies, depend on the mesh.", "Tunnelling between branches is in the conductivity, and is left out of the shares of the heat and of the medians.", "An element's sites are numbered in the order in which the structure lists them.", "Wavevectors q are in the reciprocal axes of the conventional cell.", "The remaining notes are on the crystal's structure and ground state.", "The gap in r²SCAN+rVV10 is typically 20 to 30% too narrow, by our tests."], "structure": {"cell": {"a": 5.529, "c": 25.056}, "sites": [["K", "6c", 0, 0, 0.2085], ["K", "6c", 0, 0, 0.3761], ["Be", "3a", 0, 0, 0], ["P", "6c", 0, 0, 0.0791]], "relaxed_in": "r²SCAN+rVV10", "starting_structure": "a measured one from the Crystallography Open Database"}, "values": {"conductivity_W_per_m_K": 1.7, "conductivity_by_axis_W_per_m_K": {"a": 1.8, "b": 1.8, "c": 1.5}, "isotopically_pure_conductivity_W_per_m_K": 1.7, "conductivity_in_100_nm_grains_W_per_m_K": 1.3, "conductivity_by_axis_within_one_100_nm_grain_W_per_m_K": {"a": 1.4, "b": 1.4, "c": 1.2}, "frequency_below_which_heat_is_carried_in_100_nm_grains_cm-1": {"50%": 52, "90%": 119}, "percent_of_heat_by_the_lowest_three_branches_in_100_nm_grains": 58, "lattice_thermal_diffusivity_mm2_per_s": 1.4, "isochoric_heat_capacity_MJ_per_m3_K": 1.2, "heat_carriers": {"median_free_path_nm": 14, "median_speed_km_per_s": 2.2, "median_lifetime_ps": 5.9, "percent_of_heat_capacity_that_carries_half_the_heat": 1.5}, "frequency_below_which_heat_is_carried_cm-1": {"50%": 43, "90%": 109}, "percent_of_heat_by_frequency_cm-1": {"0 to 20": 13, "20 to 40": 35, "40 to 60": 16, "60 to 80": 14, "80 to 100": 9, "100 to 120": 5, "120 to 140": 4, "over 140": 3}, "percent_of_heat_by_branch": {"1": 24, "2": 20, "3": 22, "4": 8, "5": 6, "6": 5, "7 to 21": 15}, "modes_that_carry_the_most_heat": [{"branch": 3, "at": "q = (1/13, 0, 0)", "equivalent_wavevectors": 6, "frequency_cm-1": 25, "speed_km_per_s": 4.5, "lifetime_ps": 22, "percent_of_heat": 4.1}, {"branch": 2, "at": "q = (1/13, 0, 0)", "equivalent_wavevectors": 6, "frequency_cm-1": 14, "speed_km_per_s": 2.6, "lifetime_ps": 52, "percent_of_heat": 3.3}, {"branch": 3, "at": "q = (0, 1/13, 1/3)", "equivalent_wavevectors": 6, "frequency_cm-1": 28, "speed_km_per_s": 4.1, "lifetime_ps": 19, "percent_of_heat": 2.4}, {"branch": 1, "at": "q = (1/13, 0, 0)", "equivalent_wavevectors": 6, "frequency_cm-1": 9, "speed_km_per_s": 1.7, "lifetime_ps": 79, "percent_of_heat": 2.2}, {"branch": 1, "at": "q = (1/13, 0, 1/3)", "equivalent_wavevectors": 6, "frequency_cm-1": 15, "speed_km_per_s": 2.2, "lifetime_ps": 56, "percent_of_heat": 2.1}, {"branch": 3, "at": "q = (0, 0, 1/3)", "equivalent_wavevectors": 2, "frequency_cm-1": 24, "speed_km_per_s": 5.2, "lifetime_ps": 25, "percent_of_heat": 1.8}, {"branch": 3, "at": "q = (1/13, 0, 1/3)", "equivalent_wavevectors": 6, "frequency_cm-1": 29, "speed_km_per_s": 4.1, "lifetime_ps": 13, "percent_of_heat": 1.7}, {"branch": 2, "at": "q = (1/13, 1/13, 1/3)", "equivalent_wavevectors": 12, "frequency_cm-1": 27, "speed_km_per_s": 3.1, "lifetime_ps": 13, "percent_of_heat": 1.6}], "heat_capacity_weighted_anharmonic_linewidth_percent_of_frequency": 4.0, "cubic_forces_at_classical_thermal_displacements_percent_of_harmonic": 23, "four_phonon_percent_of_heat_carrying_phonons_scattering": 12, "tunnelling_percent_of_conductivity": 9}, "ground_state": {"method": "r²SCAN+rVV10", "program": "dft", "energy_above_hull_meV_per_atom": 0, "magnetic_order": "none"}, "notes_on_the_results": {"notes": ["The conductivity would be 2% lower in the relaxation-time approximation.", "Our own correction for the longest sound waves, which phono3py's mesh samples poorly, gives 9% of the conductivity.", "The grains' walls are taken to scatter every phonon. The conductivity in grains includes 0.15 W/(m K) of tunnelling, which was calculated again with the walls' scattering added to the modes' widths. The values by axis within one grain include tunnelling.", "Tunnelling isn't calculated again for the mean value with one isotope of each element, but is held at 0.15 W/(m K).", "No value is given without four-phonon scattering, since it came out over three times as high or unphysical, as can happen where a mode has almost no three-phonon decay on the mesh.", "By the fitted force constants, the lowest optical mode at Γ is 55 cm⁻¹, moving the atoms mostly perpendicular to c, with 58% of its kinetic energy on K (31% on K1 and 27% on K2) and 42% on P; and the lowest mode of the waves that double the cell, at q = (0, 0, 3/2), is 27 cm⁻¹, moving the atoms mostly perpendicular to c, with 65% of its kinetic energy on K (46% on K1 and 19% on K2) and 35% on P. Under 40 cm⁻¹ the fit can be off by tens of cm⁻¹, and can hide a weak instability. A mode can be low because its atoms are heavy, so these shares needn't show which atom is held most loosely.", "A separate calculation of its harmonic spectrum, by frozen waves, found no imaginary mode at its own wavevectors."]}, "run_times": {"this_property": ["Drawing of randomly displaced supercells: 1 s on 4 vCPUs (AMD EPYC).", "r²SCAN+rVV10 single point, 80 runs: from 6 s (28 atoms, 2×2×2 k-mesh) to 15 s (35 atoms, 18 k-points) on 16 vCPUs (AMD EPYC), summing to 11 min.", "r²SCAN+rVV10 single point, 38 runs: from 10 s (21 atoms, 2×2×2 k-mesh) to 21 s (28 atoms, 6 k-points) on 4 vCPUs (AMD EPYC), summing to 9.2 min.", "r²SCAN DFPT permittivity and Born charges with their ground state (7 atoms, 108 k-points, further k-points of its own for the field's response): 9 s on 16 vCPUs (AMD EPYC).", "phono3py and FourPhonon, phonon Boltzmann transport with three-phonon scattering and randomly sampled four-phonon processes, after a fit of force constants to given forces (7 atoms, 1,521 three-phonon q-points): 3.7 min on 16 vCPUs (Intel Xeon).", "Together these used 4.7 vCPU-hours."]}}